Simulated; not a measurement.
{"subject": "wurtzite CdS with In on 6.25% of the Cd sites (1.2×10²¹ cm⁻³)", "series": ["Dopants on 6.25% of the Cd sites of wurtzite CdS (1.2×10²¹ cm⁻³)", "In on Cd in wurtzite CdS"], "host": {"name": "wurtzite CdS", "space_group": "P6_3mc", "conventional_vectors_ang": {"a": [2.072, 3.588, 0.0], "b": [2.072, -3.588, 0.0], "c": [0.0, 0.0, -6.736]}, "about": "Its lattice was relaxed beforehand in our DFT code, with r²SCAN+rVV10.", "conduction_edge_at": "Γ", "valence_edge_at": "Γ"}, "cell": {"about": "One neutral dopant in a periodic cell with the undoped lattice, so the dopants form an ordered array, all of them substitutional, with no pairs, clusters or compensating defects. It doesn't show whether so much can be dissolved, or how much of it would be active in a real sample. In particular, one neutral dopant can't form a negative DX centre by taking another's electron.", "formula": "Cd15S16In", "nearest_dopants_apart_ang": 8.3, "vectors_ang": [[4.144, 7.177, 0.0], [-4.144, 7.177, 0.0], [0.0, 0.0, 13.472]]}, "structure": {"method": "r²SCAN in VASP 6.6.1 (our patched build), on a k-mesh of 4×4×4, shifted off Γ, with our own optimiser. PBEsol first relaxed 6 starts with no symmetry in a cell of 72 atoms: the dopant on its site, with its neighbours moved out or in, with a bond broken in either of two ways, and shaken. r²SCAN then relaxed the lowest few there, each with the symmetry that it nearly had, and the best once more with no symmetry and a bond stretched. The lowest, and up to three others that might be lower at this concentration, were then relaxed in this cell. A form with less symmetry is taken only if it's lower by about 0.03 eV. In r²SCAN, a dopant whose valence differs from the replaced atom's began with a moment, and unless one is given lost it, or was lower without it. A hybrid's own relaxation, which wasn't run, might trap a carrier that this leaves free.", "site": "Cd site, beside 4 S", "point_group": "3m", "keeps_the_site's_symmetry": true, "dopant's_move_ang": 0.02, "bonds_ang": ["S 2.540", "S 2.540", "S 2.540", "S 2.546"], "the_replaced_atom's_bonds_ang": ["S 2.532", "S 2.532", "S 2.532", "S 2.538"], "atoms_near_the_dopant_ang": ["In 0.000 0.000 0.000", "S 0.000 2.405 -0.817", "S 2.083 -1.203 -0.817", "S -2.083 -1.203 -0.817", "S 0.000 0.000 2.546"]}, "lattice_strain": {"method": "r²SCAN in VASP 6.6.1 (our patched build): the doped cell's stress, less the undoped cell's and corrected for the plane waves' cutoff and the forces left on its atoms, over the host's stiffness. This is the strain that would free the cell, to first order, averaged over the dopant's orientations. It includes the free carriers' own effect. The bands below are at the undoped lattice, and the gap's further change is the undoped host's under this strain, in r²SCAN.", "known_error": "Against measured lattices, for 17 dopants in Si, Ge, diamond, GaAs, GaSb and two oxides, the median error in the strain over the dopants' density was 0.25 Å³, or 9%, with every sign right, which passed our check. In those oxides, Nb's in SrTiO₃ was 1% too large, and Sn's in In₂O₃ 37% too small. It has no layered host.", "mean_linear_strain_percent": 0.366, "by_axis_percent": {"across c": 0.317, "along c": 0.463}, "linear_strain_over_the_dopants'_density_ang3": 2.93, "gap's_further_change_eV": -0.03}, "bands": {"method": "Each method is a self-consistent run in VASP 6.6.1 (our patched build) on the structure above, with a Gaussian smearing of 0.08 eV and no spin–orbit coupling. Our own script unfolds its orbitals by projecting them on the host's Bloch states. A doped cell's band edge is where most of the weight of the host's edge state has gone, so the dopant's own states may lie in the gap beyond it. Where the dopant splits degenerate states, an edge or valley is the mean of those that fold onto one k-point of the cell. Changes are from the same cell with no dopant, and an edge's own shift is against the mean potential at the cores of the host's atoms beyond the dopant's neighbours. A share on an atom is that of the weight within all the atoms' spheres. Carriers count as free where over half of their orbital (or 35%, if that gives a whole number of them) lies on the host's few states nearest the edge, or nearly all on its nearest dozen, and the edge itself holds some. Two filled orbitals that share one such state evenly count as one. The plane waves reach 330 eV, with the PAW files Cd_GW, In_d_GW and S_GW. The undoped host's Fermi surface for that many carriers comes from fine k-meshes of its primitive cell, in the same method, at 0 K, and gives the rigid bands' values. The unfolded band's shift and slope at one pair of k-points then give the values with the dopant, and those with the same carriers in a uniform background in its place. Those points lie away from the array's Bragg planes, on HSE06's surface for the nearest of 0.5, 1, 2 or 3 carriers in the cell. An ordered array also slows an orbital just by mixing in the host's states that it folds nearby, as a random alloy wouldn't. So the slope is divided by that which the same mixture of up to 14 of the nearest would have in the rigid bands. The Fermi level and the edges keep the array's repulsion between those states, except among nearly level ones, whose mean is taken. The optical mass is ne²/ε₀ωp², with ωp unscreened, so a measured plasma edge lies lower by about √ε∞. It has no enhancement by phonons. None of these functionals has the carriers' dynamical screening, which narrows a real doped crystal's gap, and only the hybrid has part of their exchange. The absorption edge is the lowest vertical transition that the carriers don't block, whether or not it's allowed, with no excitons or band tails. The band that holds no carriers is taken to shift as its edge does. Levels are from the doped cell's valence edge, and their ranges are over the k-points that were run. The dopant's own are the states with over a quarter of their weight on it, within the energies that were looked at. For these levels, an edge that isn't well defined is taken as the undoped cell's, aligned by the potential at the cores, or, in a cell with no free carriers or partly filled band, as its lowest empty level, if that is higher.", "known_error": "The masses missed our check against measured plasma energies: for 10 pairs of host and dopant, HSE06's median error was 32%, and the meta-GGAs' 19 to 34%. In HSE06, Mo in In₂O₃ got no mass, and counts as a miss. P in Ge was within 1%, Sn in In₂O₃ about 10% too light, C in GaAs 45% too heavy, and Nb in SrTiO₃ 65% too light. Two labs' masses for Al in ZnO themselves differ by a factor of 1.8. The rise of the absorption edge, or of the Fermi level over the valence edge, missed our check: for 10 donors in oxides and GaN, HSE06's was always above the measured one, by a median of 0.24 eV, or 82%, and the meta-GGAs' by 0.23 to 0.29 eV. It had the right order in 39 of the 41 pairs of one lab's samples that differ by over 0.05 eV. The gap's narrowing by carriers missed our check: for Si in β-Ga₂O₃ and Zn in GaAs, HSE06 gave only about 12% of that inferred from measurements, and the meta-GGAs about 5%. Which of a dopant's carriers are bound, and its own levels, weren't checked against measurements, and one dopant in a cell can't be a mixture of charge states. Mo on 6.25% of In₂O₃'s In sites has no free electrons here in HSE06, though measured Mo-doped films have 2 to 5×10²⁰ cm⁻³. In our tests on F in ZnO and Al in Si, a cutoff of 620 eV with finer grids moved the meta-GGAs' change of gap, Fermi level and mass by at most 1%. For Al in 54 atoms of Si, a finer k-mesh moved HSE06's by 3%, 1% and under 1%. The array's shape matters. For 147 dopants in two shapes of cell, scaled to one concentration, r²SCAN's change of gap differed by a median of 0.012 eV (28% of it), and for one in ten by over 0.04 eV, or more than its own size. Between two shapes of cell, for 120 donors and acceptors in r²SCAN, the dopant's effect on the Fermi level differed by a median of 0.006 eV (2% of its depth), and for one in ten by over 0.04 eV (9%). Its effect on the mass differed by under 4% of the mass for nine in ten.", "HSE06, a screened hybrid": {"k_mesh": "3×3×3, through Γ", "spin": "It was started with a moment, and the array's moments are all parallel. An edge's level is the two spins' mean.", "outcome": "Each dopant gives 1 free electron to the host's conduction band, or 1.2×10²¹ cm⁻³.", "moment_bohr_magnetons": {"in_the_dopant's_sphere": 0.15, "in_its_neighbours'": 0.18}, "undoped_gap_eV": 2.215, "gap_change_eV": -0.282, "conduction_edge": {"shift_eV": -0.333, "weight_kept_percent": 84, "on_the_dopant_percent": 15.0, "split_in_the_majority_spin_between": [{"shift_eV": -0.451, "weight_percent": 84}, {"shift_eV": 0.812, "weight_percent": 15}], "minority_spin_over_majority_eV": 0.237}, "valence_edge": {"shift_eV": -0.051, "weight_kept_percent": 93, "on_the_dopant_percent": 0.3, "minority_spin_over_majority_eV": 0.016}, "free_electrons": {"with_the_dopant": {"fermi_level_above_the_conduction_edge_eV": 1.295, "fermi_level_above_the_valence_edge_eV": 3.228, "absorption_edge's_rise_eV": 1.155, "optical_mass_in_electron_masses": 0.498, "unscreened_plasma_energy_eV": 1.86}, "undoped_in_a_uniform_background": {"gap_change_eV": -0.145, "fermi_level_above_the_conduction_edge_eV": 1.424, "absorption_edge's_rise_eV": 1.532, "optical_mass_in_electron_masses": 0.469, "unscreened_plasma_energy_eV": 1.92}, "undoped_with_rigid_bands": {"fermi_level_above_the_conduction_edge_eV": 1.377, "absorption_edge's_rise_eV": 1.63, "optical_mass_in_electron_masses": 0.481, "optical_mass_by_axis": {"across c": 0.492, "along c": 0.459}, "unscreened_plasma_energy_eV": 1.89, "states_at_the_fermi_level_per_eV_cm3": 2.2e+21}}, "band_at_the_fermi_surface": {"slope_over_the_undoped_band's": 0.98, "with_only_the_seven_nearest_put_down_to_the_array": 0.95, "with_the_array's_own_slowing": 0.84, "weight_kept_percent": 69, "on_the_dopant_percent": 24.0, "mostly_in_its_shell": "s", "on_the_replaced_atom_when_undoped_percent": 2.9}, "notes": ["The dopant's effect on the Fermi level's depth is uncertain. Against the uniform background it's -0.13 eV by the sampled k-points, but -0.19 eV by the two cells' own k-meshes, of a depth of 1.29 eV.", "The mass with the dopant is rough, and may change much with the cell, since the band keeps only 58% of its weight at the sampled k-points."]}, "r²SCAN, a meta-GGA": {"k_mesh": "6×6×6, shifted off Γ", "spin": "It was started with a moment, and lost it.", "outcome": "Each dopant gives 1 free electron to the host's conduction band, or 1.2×10²¹ cm⁻³.", "undoped_gap_eV": 1.659, "gap_change_eV": -0.179, "conduction_edge": {"shift_eV": -0.226, "weight_kept_percent": 91, "on_the_dopant_percent": 15.0, "split_between": [{"shift_eV": -0.226, "weight_percent": 91}, {"shift_eV": 0.92, "weight_percent": 8}]}, "valence_edge": {"shift_eV": -0.047, "weight_kept_percent": 92, "on_the_dopant_percent": 0.2}, "free_electrons": {"with_the_dopant": {"fermi_level_above_the_conduction_edge_eV": 1.251, "fermi_level_above_the_valence_edge_eV": 2.732, "absorption_edge's_rise_eV": 1.301, "optical_mass_in_electron_masses": 0.537, "unscreened_plasma_energy_eV": 1.79}, "undoped_in_a_uniform_background": {"gap_change_eV": -0.037, "fermi_level_above_the_conduction_edge_eV": 1.357, "absorption_edge's_rise_eV": 1.548, "optical_mass_in_electron_masses": 0.506, "unscreened_plasma_energy_eV": 1.84}, "undoped_with_rigid_bands": {"fermi_level_above_the_conduction_edge_eV": 1.348, "absorption_edge's_rise_eV": 1.576, "optical_mass_in_electron_masses": 0.507, "optical_mass_by_axis": {"across c": 0.519, "along c": 0.486}, "unscreened_plasma_energy_eV": 1.84, "states_at_the_fermi_level_per_eV_cm3": 2.3e+21}, "rigid_bands'_change_with_spin_orbit_coupling": {"fermi_level's_depth_eV": -0.002, "optical_mass_percent": 0}}, "band_at_the_fermi_surface": {"slope_over_the_undoped_band's": 0.94, "with_only_the_seven_nearest_put_down_to_the_array": 0.91, "with_the_array's_own_slowing": 0.8, "weight_kept_percent": 67, "on_the_dopant_percent": 27.0, "mostly_in_its_shell": "s", "on_the_replaced_atom_when_undoped_percent": 2.9}, "notes": ["The dopant's effect on the Fermi level's depth is uncertain, as another method's note shows.", "It may also have a state with a moment, as another method does. Their energies weren't compared.", "The mass with the dopant is rough, and may change much with the cell, since the band keeps only 67% of its weight at the sampled k-points."]}, "TASK, a meta-GGA made for band gaps": {"k_mesh": "6×6×6, shifted off Γ", "spin": "It was started with a moment, and the array's moments are all parallel. An edge's level is the two spins' mean.", "outcome": "The dopant mixes so strongly with the host's conduction band that its electrons are neither clearly free nor clearly bound, so they are given no number, Fermi level or mass.", "moment_bohr_magnetons": {"in_the_dopant's_sphere": 0.11, "in_its_neighbours'": 0.15}, "undoped_gap_eV": 2.784, "conduction_edge": {"note": "It isn't well defined, since the dopant spreads its weight over levels that lie well apart.", "split_in_the_majority_spin_between": [{"shift_eV": -0.452, "weight_percent": 70}, {"shift_eV": 0.524, "weight_percent": 28}]}, "valence_edge": {"shift_eV": -0.042, "weight_kept_percent": 96, "on_the_dopant_percent": 0.4, "minority_spin_over_majority_eV": 0.008}, "dopant's_own_levels": [{"shell": "s", "lies": "in the conduction band", "spin": "majority", "mean_eV": 3.27, "range_eV": [2.53, 3.57], "filled_percent": 70, "on_the_dopant_percent": 35}], "energies_looked_at_eV": [-1.1, 6.3]}, "LAK, a meta-GGA made for gaps and bonding": {"k_mesh": "6×6×6, shifted off Γ", "spin": "It was started with a moment, and lost it.", "outcome": "Each dopant gives 1 free electron to the host's conduction band, or 1.2×10²¹ cm⁻³.", "undoped_gap_eV": 2.002, "gap_change_eV": -0.166, "conduction_edge": {"shift_eV": -0.213, "weight_kept_percent": 91, "on_the_dopant_percent": 14.0, "split_between": [{"shift_eV": -0.213, "weight_percent": 91}, {"shift_eV": 0.904, "weight_percent": 9}]}, "valence_edge": {"shift_eV": -0.047, "weight_kept_percent": 91, "on_the_dopant_percent": 0.2}, "free_electrons": {"with_the_dopant": {"fermi_level_above_the_conduction_edge_eV": 1.185, "fermi_level_above_the_valence_edge_eV": 3.021, "absorption_edge's_rise_eV": 1.252, "optical_mass_in_electron_masses": 0.54, "unscreened_plasma_energy_eV": 1.78}, "undoped_in_a_uniform_background": {"gap_change_eV": -0.003, "fermi_level_above_the_conduction_edge_eV": 1.286, "absorption_edge's_rise_eV": 1.515, "optical_mass_in_electron_masses": 0.508, "unscreened_plasma_energy_eV": 1.84}, "undoped_with_rigid_bands": {"fermi_level_above_the_conduction_edge_eV": 1.285, "absorption_edge's_rise_eV": 1.518, "optical_mass_in_electron_masses": 0.508, "optical_mass_by_axis": {"across c": 0.518, "along c": 0.489}, "unscreened_plasma_energy_eV": 1.84, "states_at_the_fermi_level_per_eV_cm3": 2.3e+21}}, "band_at_the_fermi_surface": {"slope_over_the_undoped_band's": 0.94, "with_only_the_seven_nearest_put_down_to_the_array": 0.9, "with_the_array's_own_slowing": 0.79, "weight_kept_percent": 67, "on_the_dopant_percent": 26.0, "mostly_in_its_shell": "s", "on_the_replaced_atom_when_undoped_percent": 3.0}, "notes": ["The dopant's effect on the Fermi level's depth is uncertain, as another method's note shows.", "It may also have a state with a moment, as another method does. Their energies weren't compared.", "The mass with the dopant is rough, and may change much with the cell, since the band keeps only 67% of its weight at the sampled k-points."]}}, "run_times": ["PBEsol relaxation of a doped cell in VASP, 6 runs (72 atoms): 478 to 1,381 s each on 8 vCPUs (AMD EPYC, Intel Xeon).", "r²SCAN relaxation of a doped cell in VASP, 3 runs (32 to 72 atoms): 261 to 3,662 s each on 32 vCPUs (AMD EPYC, Intel Xeon).", "r²SCAN relaxation of a doped cell in VASP (32 atoms): 470 s on 16 vCPUs (AMD EPYC).", "r²SCAN bands of the doped cell in VASP (32 atoms): 1,057 s on 16 vCPUs (Intel Xeon).", "r²SCAN stress of the doped cell in VASP (32 atoms): 1,009 s on 32 vCPUs (Intel Xeon).", "r²SCAN stress of the undoped cell in VASP (32 atoms): 961 s on 16 vCPUs (AMD EPYC).", "r²SCAN bands of the doped cell in VASP (32 atoms): 817 s on 32 vCPUs (AMD EPYC).", "r²SCAN bands of the undoped cell in VASP (32 atoms): 625 s on 16 vCPUs (AMD EPYC).", "r²SCAN bands of the undoped cell with carriers in a uniform background in VASP (32 atoms): 405 s on 16 vCPUs (AMD EPYC).", "TASK bands of the doped cell in VASP (32 atoms): 881 s on 32 vCPUs (AMD EPYC).", "TASK bands of the undoped cell in VASP (32 atoms): 561 s on 16 vCPUs (Intel Xeon).", "TASK bands of the undoped cell with carriers in a uniform background in VASP (32 atoms): 552 s on 16 vCPUs (Intel Xeon).", "LAK bands of the doped cell in VASP (32 atoms): 862 s on 32 vCPUs (Intel Xeon).", "LAK bands of the undoped cell in VASP (32 atoms): 917 s on 16 vCPUs (AMD EPYC).", "LAK bands of the undoped cell with carriers in a uniform background in VASP (32 atoms): 751 s on 16 vCPUs (AMD EPYC).", "HSE06 bands of the doped cell in VASP (32 atoms): 13,970 s on 32 vCPUs (Intel Xeon).", "HSE06 bands of the undoped cell in VASP (32 atoms): 6,590 s on 32 vCPUs (AMD EPYC).", "HSE06 bands of the undoped cell with carriers in a uniform background in VASP (32 atoms): 5,479 s on 32 vCPUs (AMD EPYC)."]}